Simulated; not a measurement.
{"material": "bilayer MnSb₂Te₄", "family": "van der Waals bilayers", "design": {"layer": "MnSb2Te4"}, "joint": "bilayer MnSb₂Te₄", "method": "Two layers in vacuum, at 0 K, with their atoms and lattice relaxed in r²SCAN+rVV10 (PAW, 500 eV, and 700 eV for the lattice). They are also pressed up to 1.2 Å closer and relaxed again, and the lower minimum is kept. Stiffnesses are those between the layers' centres of mass, with each plane of atoms free to move as a whole, and that for shear is the mean of two directions. The parted layers keep the joint's lattice. Where a crystal has two unlike gaps that alternate, only one is calculated. Band gaps are found on a k-mesh, where any spin–orbit shift is r²SCAN's, and any shift to HSE06 is interpolated from a mesh that may be coarser. Energies and forces have no spin–orbit coupling or dipole correction. No other stacking, magnetic order or charge-density wave is sought.", "check_against_measurements": {"summary": "Against the shear modes of few-layer graphene, hBN and 18 stacks of chalcogenides, measured by Raman scattering or pump and probe, the mean shear stiffness was 38% off in a change between two of them, and it met the check's bar only without Bi₂Te₃ (Zhao et al., 2014), which had been set aside beforehand. It was too low in every case, and by 26 to 62% in the tellurides, among them MnBi₂Te₄ (Bartram et al., 2022), the only magnet or ternary, and one crystal's softer direction was threefold off (Froehlicher et al., 2017). Against breathing modes the normal stiffness was too low in 17 of 20 crystals, and most of its error is from Bi₂Te₃ and MnBi₂Te₄, whose measurements others contradict. The gap was 0.15 Å wider on average than 26 bulk crystals' (Crystallography Open Database), or 0.08 Å without the four whose outermost atoms are pnictogens. The work of separation missed its bar, and at 0.19 J/m² off in a change did no better than predicting none.", "properties": {"shear stiffness": {"bar": "met", "least_change_taken_as_resolved": "40%"}, "normal stiffness": {"bar": "missed, with an error in a change of 76% on all 20 crystals, against a bar of 28%, and 104% for predicting no change", "least_change_taken_as_resolved": "80%"}, "gap between the layers": {"bar": "missed, with an error in a change of 0.33 Å, against a bar of 0.15, and 0.64 for predicting no change", "least_change_taken_as_resolved": "0.35 Å"}}, "failed": {"work of separation": "an error in a change of 0.19 J/m², against a bar of 0.10 and 0.19 for predicting no change"}}, "start": "The layers began as they lie in a library's structure of the crystal, which a learned potential had relaxed. The library doesn't list that structure as measured. Their gap began at 3.51 Å. Once relaxed, they were pressed 1.2 Å closer and relaxed again, which led to the same energy, within 0.002 J/m².", "spins": "The spins began parallel. The cell's moment is 10.00 μB.", "k_mesh": [15, 15], "values": {"normal_stiffness_GPa_per_nm": 31.2, "breathing_mode_per_cm": 14.2, "breathing_mode_share_of_rigid_motion": 0.98, "shear_stiffness_GPa_per_nm": 15.1, "shear_modes_per_cm": [9.8, 9.9], "gap_between_outermost_nuclei_angstrom": 3.081, "nearest_atoms": "Te–Te", "nearest_distance_angstrom": 3.93, "work_of_separation_J_per_m2": 0.316, "rigid_pull_angstrom_and_J_per_m2": [[-0.353, 0.0294], [-0.173, 0.0062], [0.007, 0.0], [0.187, 0.0057], [0.367, 0.0194], [0.547, 0.038], [0.727, 0.0592], [0.907, 0.0814], [1.087, 0.1034]], "one_layer_as_it_lies_in_the_joint": {"method": "HSE06 without spin–orbit coupling", "band_gap_eV": 0.96}, "bilayer": {"method": "HSE06 without spin–orbit coupling", "band_gap_eV": 0.84}}, "structure_before_relaxing": {"lattice_angstrom": [[4.3214, 0.0, 0.0], [-2.1607, 3.7424, 0.0], [0.0, 0.0, 38.88]], "symbols": ["Mn", "Te", "Te", "Sb", "Sb", "Te", "Te", "Mn", "Te", "Te", "Sb", "Sb", "Te", "Te"], "positions_angstrom": [[0.0, 0.0, 12.432], [0.0, 2.495, 10.888], [2.161, 1.247, 13.975], [2.161, 1.247, 8.834], [0.0, 2.495, 16.029], [0.0, 0.0, 7.18], [0.0, 0.0, 17.684], [2.161, 1.247, 26.448], [0.0, 0.0, 24.905], [0.0, 2.495, 27.992], [0.0, 2.495, 22.851], [0.0, 0.0, 30.046], [2.161, 1.247, 21.196], [2.161, 1.247, 31.7]], "layer": [0, 0, 0, 0, 0, 0, 0, 1, 1, 1, 1, 1, 1, 1]}, "structure": {"lattice_angstrom": [[4.2363, 0.0, 0.0], [-2.1182, 3.6688, 0.0], [0.0, 0.0, 38.88]], "symbols": ["Mn", "Te", "Te", "Sb", "Sb", "Te", "Te", "Mn", "Te", "Te", "Sb", "Sb", "Te", "Te"], "positions_angstrom": [[0.0, 0.0, 12.568], [0.0, 2.446, 10.999], [2.118, 1.223, 14.139], [2.118, 1.223, 8.928], [0.0, 2.446, 16.207], [0.0, 0.0, 7.248], [0.0, 0.0, 17.896], [2.118, 1.223, 26.305], [0.0, 0.0, 24.734], [0.0, 2.446, 27.874], [0.0, 2.446, 22.666], [0.0, 0.0, 29.945], [2.118, 1.223, 20.977], [2.118, 1.223, 31.625]], "layer": [0, 0, 0, 0, 0, 0, 0, 1, 1, 1, 1, 1, 1, 1]}, "run_times": ["r²SCAN+rVV10 relaxation of the lattice in the DFT code, 2 runs (14 atoms): 165 to 348 s each on 16 vCPUs (AMD EPYC).", "r²SCAN+rVV10 relaxation, 3 runs (7 to 14 atoms): 25 to 71 s each on 16 vCPUs (AMD EPYC).", "r²SCAN+rVV10 single points, 90 runs (14 atoms): 27 to 297 s each on 16 vCPUs (AMD EPYC, Intel Xeon).", "r²SCAN+rVV10 band edges, 4 runs (7 to 14 atoms): 15 to 37 s each on 16 vCPUs (AMD EPYC, Intel Xeon).", "HSE06 band edges, 2 runs (7 to 14 atoms): 412 to 1,882 s each on 16 vCPUs (AMD EPYC)."]}